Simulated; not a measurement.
{"formula": "CdSe", "space_group": "P6_3mc", "property": "the electronic and static permittivities, Born charges and optical vibrations at Γ", "method": {"name": "the dielectric response, starting from the crystal as relaxed in revPBE+D3", "program": "our DFT code", "run_in": "revPBE+D3", "as_run": ["Our DFT code calculated the response to a field and the vibrations at Γ by perturbation theory in revPBE+D3, for the relaxed crystal. The k-mesh may be coarse for the vibrations. It wasn't refined further, since a small error in their forces would change the static permittivity by under 4%."], "by_quantity": ["birefringence: revPBE+D3, of the electrons alone, at long wavelengths; in size", "refractive index: revPBE+D3, of the electrons alone, at long wavelengths"], "in_general": "Perturbation theory gives the electronic permittivity and, except in most magnets, the Born charges. Where it can't take the ground state's functional, another stands in. Harmonic vibrations give the ions' part. Against measurements, r²SCAN's electronic permittivity was typically 5% off (HSE06's 2%), at worst 31% high or 66% low, and the top frequency 3%. Across 120 crystals, r²SCAN's static permittivity was typically 4% off below 20, and 21% above. Our DFT code gives the electrons' response and force constants. A repeat uses VASP. Our own scripts take slopes where runs give only forces or Berry phases, impose symmetry and sum rules, find the modes, and apply Gonze and Lee's formulas.", "caveats": ["In our tests r²SCAN's ε∞ was 7% above measurement in GaAs, but 29% in Cu₂O, whose band edge has d states."]}, "notes": ["Our DFT code calculated the response to a field and the vibrations at Γ by perturbation theory in revPBE+D3, for the relaxed crystal. The k-mesh may be coarse for the vibrations. It wasn't refined further, since a small error in their forces would change the static permittivity by under 4%."], "caution": "Some of these results are doubtful; see the notes after them.", "structure": {"cell": {"a": 4.306, "c": 7.039}, "sites": [["Cd", "2b", "1/3", "2/3", 0], ["Se", "2b", "1/3", "2/3", 0.3752]], "relaxed_in": "revPBE+D3", "starting_structure": "a measured one from the Crystallography Open Database"}, "values": {"electronic_permittivity": 7.15, "static_permittivity": 10.3, "refractive_index": 2.674, "birefringence": 0.017, "lowest_optical_vibration_at_Γ_in_cm⁻¹": 26, "highest_vibration_at_Γ_without_the_longitudinal_shift_in_cm⁻¹": 189, "highest_vibration_at_Γ_with_the_longitudinal_shift_in_cm⁻¹": 205}, "notes_on_the_results": {"notes": ["Electronic permittivity ε∞, with the ions held: 7.12 in the plane of a and b and 7.21 along c, with a mean of 7.15. Well below the gap and above the vibrations, the mean gives a refractive index of 2.674, and the birefringence is 0.017, with the higher index for a field along c. In revPBE+D3, whose gaps are usually too narrow, the least direct gap is only 0.78 eV, so the index and the figures that follow from it may be too large. In our tests r²SCAN's ε∞ was 7% above measurement in GaAs, but 29% in Cu₂O, whose band edge has d states.", "Born charges in e, as means over directions: Cd +2.20, Se −2.20. For a shift and a field along c they are +2.27 and −2.27.", "Static permittivity, with the ions free and the cell held: 10.1 in the plane of a and b and 10.6 along c, with a mean of 10.3. Of the 3.12 that the ions add to the mean, 1.98 comes from the vibration at 172 cm⁻¹ (kinetic energy 59% Se and 41% Cd) and 1.14 from that at 169 cm⁻¹ (59% Se and 41% Cd). The polar vibrations' mean frequency, weighted by what each adds and taken over inverse squares, is 171 cm⁻¹.", "Optical vibrations at Γ, without the longitudinal shift, in cm⁻¹: 26 (×2), 122, 169*, 172* (×2), 177 (×2), 189. Those marked * are infrared-active. The lowest one's kinetic energy is 64% Cd and 36% Se, and the highest one's 83% Se and 17% Cd. With the field that a long polar wave brings, the highest frequency in any direction is 205 cm⁻¹, and that vibration's kinetic energy is 59% Se and 41% Cd."], "on_the_method": {"caveats": ["In revPBE+D3, whose gaps are usually too narrow, the least direct gap is only 0.78 eV, so the index and the figures that follow from it may be too large."]}}, "run_times": {"this_calculation": ["Our DFT code, revPBE+D3 DFPT Γ-point phonons, permittivity and Born charges with their ground state (4 atoms, 486 k-points, 3,240-point non-uniform k-mesh for the field's response in a reduced basis): 3.6 min on 4 vCPUs (Intel Xeon)."]}}